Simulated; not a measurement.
{"what": "The passage of one Sr atom through monolayer 1H-MoTe₂ with no defect.", "series": ["Metals through monolayer 1H-MoTe₂ with no defect (the metal changes)", "Sr through openings in monolayer 1H-MoTe₂ (the opening changes)", "Sr through sheets with no defect (the sheet changes)"], "method": "Plane-wave PAW DFT in our DFT code, with a smooth cutoff about 450 eV, Gaussian smearing of 0.01 eV, a dipole correction and a search for lower electronic states at each minimum and top. Structures, and every value that names no other method, are from r²SCAN+rVV10 on Γ alone, at its own lattice constant. The values of HSE06+rVV10, rev-vdW-DF2, RPBE are single points at those structures, and not their own minima or saddles. HSE06's rVV10 has our DFT code's own fitted damping. RPBE has no dispersion. Each value under energies includes the change that r²SCAN+rVV10 gave on a Γ-centred 3×3 k-mesh. The periodic cell is neutral, with one guest, and the sheet free-standing, with no substrate, metal film or field. Energies are static, with no zero-point or thermal terms, and with collinear spin and no spin–orbit coupling.", "search": "The learned potential PET-MAD-S 1.6 proposed the structures: it dropped the atom on up to ten spots of each face (or of one, where they're alike) and put it at 16 random places in the sheet, all within 2.6 Å of the cell's middle, and relaxed 12 ways through, of which 2 had their minima relaxed in DFT. The minima and tops given here were then relaxed in r²SCAN+rVV10, with every atom free and the cell fixed, the tops by a climbing elastic band. The atom was also dropped on any of the usual sites that those lacked in r²SCAN+rVV10 itself. The path is the lowest over all those hops, which may be joined through copies by symmetry. Hops that looked far lower than the highest weren't climbed. No path was tried on which the atom stays behind in place of one of the sheet's, so a lower route may exist. The landings and the path were chosen on the coarser k-mesh. In choosing the deepest minimum, two more within 0.15 eV of the lowest were also compared on the finer one.", "lab_check": "The barriers are unchecked, as we found no measured one for a metal's passage through a known opening. Against related measurements, mostly on supported sheets or bulk crystals, r²SCAN+rVV10 missed two of our marks. Taking a top under the free atom's energy plus 0.3 eV as passable, it gave 4 of 5 reported outcomes (3 of them inferred with DFT's help), but not the only one that was blocked, Au at bilayer silica. For K on graphene it gave a binding 46% (0.46 eV) stronger, and a height just over 7% lower, than those on graphite, against marks of 25% and 7%. It met our marks on 6 bond lengths in graphene's holes (1.2% off on average; 4 are EXAFS fits of N-doped carbon powders) and on adatoms' sites and magnetism (5 of 6 right, but not Co's site).", "known_errors": "The search can miss a lower path or minimum. A second one, with other random starts and twice the effort, moved 5 of 58 random cases' barriers by over 0.1 eV: one down by 0.4 eV (53%), and four up by 8 to 14%. Another learned potential led DFT to a barrier over 0.1 eV lower in 2 of 27 (by 4 to 5%), and to such a deeper minimum in 1 of 28 (by 7% of its binding). Cells about twice as large moved 10 barriers by 0.05 eV on average (1.5% of their mean, but 45% of the smallest), and their binding energies by up to 7%, though the cases that depend most on the k-mesh weren't among them. In 4 cases VASP, on the same structures, differed by up to 0.02 eV in the barrier (at most 8%) and up to 0.13 eV in the binding energy (29% of that one).", "definitions": "A minimum counts if the guest has pulled none of the sheet's atoms from its place, or else only where no other was found. A landing is the lowest such one that an atom dropped from that side relaxed into, which can lie within the sheet, or at which the proposed paths stopped at over 2.3 Å from the middle on that side, if the way from there has the same top. A barrier is the path's top over that landing, so it leaves out the energy to get away again afterwards. The binding energy is the free atom's and the empty sheet's, less that of the deepest minimum that counts, which needn't lie on the path. A height is over the sheet's middle plane, as that lies about the atom. The solid metal is fcc Sr.", "empty_sheet": {"cell": "Mo21Te42", "unstrained_lattice_constant_A": 3.54, "faces_are_alike": true, "widest_straight_channel_radius_to_the_nuclei_A": 2.04, "cell_moment_muB": {"r²SCAN+rVV10": 0.0, "HSE06+rVV10": 0.0, "rev-vdW-DF2": 0.0, "RPBE": 0.0}, "highest_filled_and_lowest_empty_level_from_the_upper_vacuum_eV": {"r²SCAN+rVV10": [-5.07, -3.9], "HSE06+rVV10": [-5.31, -3.77]}}, "free_atom_moment_muB": {"r²SCAN+rVV10": 0.0, "HSE06+rVV10": 0.0, "rev-vdW-DF2": 0.0, "RPBE": 0.0}, "outcome": "In r²SCAN+rVV10 the cell's moment is 2 μB at the upper landing and 0 at the top, so the barrier assumes that the spin changes freely on the way.", "energies": {"barrier_from_above_eV": {"r²SCAN+rVV10": 2.94, "HSE06+rVV10": 2.6, "rev-vdW-DF2": 2.98, "RPBE": 3.13}, "binding_energy_eV": {"r²SCAN+rVV10": 1.42, "HSE06+rVV10": 1.49, "rev-vdW-DF2": 0.93, "RPBE": 0.42}, "top_over_the_free_atom_eV": {"r²SCAN+rVV10": 1.52, "HSE06+rVV10": 1.11, "rev-vdW-DF2": 2.06, "RPBE": 2.71}, "deepest_minimum_over_the_solid_metal_eV": {"r²SCAN+rVV10": 0.56}, "top_over_the_solid_metal_eV": {"r²SCAN+rVV10": 3.5}}, "agreement": {"barrier_from_above": "The 4 functionals span 0.53 eV (18% of r²SCAN+rVV10's value), and agree on the sign.", "binding_energy": "The 4 functionals span 1.07 eV (75% of r²SCAN+rVV10's value), and agree on the sign.", "top_over_the_free_atom": "The 4 functionals span 1.60 eV (105% of r²SCAN+rVV10's value), and agree on the sign."}, "rates": {"about": "log₁₀ of the passages a second of an atom at the upper landing, by Arrhenius's law with an assumed, and not calculated, attempt frequency of 10¹³ per second. It leaves out getting away on the far side, and the atom's leaving by easier ways.", "at_100_C": {"r²SCAN+rVV10": -26.7, "HSE06+rVV10": -22.1, "rev-vdW-DF2": -27.2, "RPBE": -29.3, "spread_in_decades": 7.2}, "at_400_C": {"r²SCAN+rVV10": -9.0, "HSE06+rVV10": -6.5, "rev-vdW-DF2": -9.3, "RPBE": -10.4, "spread_in_decades": 4.0}}, "landing_from_above": {"height_A": 4.14, "nearest_neighbours_A": {"Te": [3.18, 3.22, 3.23]}, "guest_hirshfeld_moment_muB": 0.48, "guest_bader_charge_e": 1.15, "largest_move_of_a_sheet_atom_A": 0.18, "cell_moment_muB": {"r²SCAN+rVV10": 2.0, "HSE06+rVV10": 0.0, "rev-vdW-DF2": 2.0, "RPBE": 2.0}, "highest_filled_and_lowest_empty_level_from_the_upper_vacuum_eV": {"r²SCAN+rVV10": [-3.48, -3.26], "HSE06+rVV10": [-3.49, -3.13]}}, "top_of_the_path": {"height_A": 1.26, "nearest_neighbours_A": {"Te": [2.79, 3.0, 3.02, 3.1], "Mo": [2.99, 3.4, 3.43]}, "guest_hirshfeld_moment_muB": 0.06, "guest_bader_charge_e": 1.27, "sheet_bonds_opened": ["Mo–Te from 2.72 to 5.78 Å", "Mo–Te from 2.72 to 4.11 Å"], "sheet_bonds_made": ["Mo–Mo from 3.54 to 2.60 Å", "Mo–Te from 4.46 to 2.79 Å", "Mo–Te from 4.46 to 2.86 Å", "Mo–Mo from 3.54 to 2.61 Å"], "largest_move_of_a_sheet_atom_A": 1.8, "cell_moment_muB": {"r²SCAN+rVV10": 0.0, "HSE06+rVV10": 0.0, "rev-vdW-DF2": 0.0, "RPBE": 0.0}, "highest_filled_and_lowest_empty_level_from_the_upper_vacuum_eV": {"r²SCAN+rVV10": [-4.52, -4.21], "HSE06+rVV10": [-4.8, -4.23]}, "energy_of_bending_the_sheet_alone_eV": 5.38}, "path": {"about": "From above to below, in r²SCAN+rVV10, without the finer mesh. Energies count from the landing from above, and the images' include the smearing's entropy.", "steps": [{"minimum_eV": 0.0, "height_A": 4.14, "nearest_neighbours_A": {"Te": [3.18, 3.22, 3.23]}}, {"hop": "climbed", "top_eV": 2.91, "images_height_A": [4.14, 3.92, 3.97, 3.66, 3.04, 1.99, 1.26, 0.48, 0.0], "images_eV": [0.0, 0.51, 1.29, 1.18, 1.9, 2.56, 2.91, 2.55, 2.35], "images_cell_moment_muB": [2.0, 0.0, 0.0, 0.0, 0.0, 0.0, 0.0, 0.0, 0.0], "its_dips_relaxed": [{"minimum_eV": 1.01, "height_A": 3.86, "nearest_neighbours_A": {"Te": [3.06, 3.08, 3.08]}}]}, {"minimum_eV": 2.35, "height_A": 0.0, "nearest_neighbours_A": {"Mo": [2.74, 3.0, 3.39, 3.42], "Te": [2.92, 2.92, 3.14, 3.14, 3.44, 3.44]}}, {"hop": "a copy of another by symmetry", "top_eV": 2.91, "images_height_A": [-0.0, -0.48, -1.26, -1.99, -3.04, -3.66, -3.97, -3.92, -4.14], "images_eV": [2.35, 2.55, 2.91, 2.56, 1.9, 1.18, 1.29, 0.51, 0.0], "images_cell_moment_muB": [0.0, 0.0, 0.0, 0.0, 0.0, 0.0, 0.0, 0.0, 2.0], "its_dips_relaxed": [{"minimum_eV": 1.01, "height_A": -3.86, "nearest_neighbours_A": {"Te": [3.06, 3.08, 3.08]}}]}, {"minimum_eV": 0.0, "height_A": -4.14, "nearest_neighbours_A": {"Te": [3.18, 3.22, 3.23]}}], "higher_paths_tops_eV": [2.96]}, "structures": {"about": "Cartesian positions in Å, from r²SCAN+rVV10, of the guest and of 24 of the sheet's atoms about its way.", "cell": [[15.928, 3.065, 0.0], [-10.619, 12.261, 0.0], [0.0, 0.0, 18.0]], "empty": ["Mo 0.00 2.04 0.00", "Te 1.77 1.02 1.80", "Te 1.77 1.02 -1.80", "Te 0.00 4.09 1.80", "Te 0.00 4.09 -1.80", "Mo 3.54 2.04 0.00", "Mo -3.54 -4.09 0.00", "Mo -5.31 -1.02 0.00", "Te -3.54 -2.04 1.80", "Te -3.54 -2.04 -1.80", "Te -5.31 1.02 1.80", "Te -5.31 1.02 -1.80", "Mo 0.00 -4.09 0.00", "Mo -1.77 -1.02 0.00", "Te 0.00 -2.04 1.80", "Te 0.00 -2.04 -1.80", "Mo -3.54 2.04 0.00", "Te -1.77 1.02 1.80", "Te -1.77 1.02 -1.80", "Te -3.54 4.09 1.80", "Te -3.54 4.09 -1.80", "Mo 1.77 -1.02 0.00", "Te 3.54 -2.04 1.80", "Te 3.54 -2.04 -1.80"], "landing_from_above": ["Sr -1.65 -1.10 4.17", "Mo 0.05 2.05 0.01", "Te 1.80 1.09 1.86", "Te 1.78 1.08 -1.84", "Te 0.00 4.11 1.79", "Te 0.00 4.08 -1.79", "Mo 3.52 2.08 0.00", "Mo -3.53 -4.14 0.01", "Mo -5.33 -1.01 0.01", "Te -3.59 -2.08 1.79", "Te -3.52 -2.05 -1.76", "Te -5.33 1.03 1.81", "Te -5.31 1.02 -1.80", "Mo -0.10 -4.24 0.00", "Mo -1.78 -1.02 0.06", "Te 0.11 -2.10 1.72", "Te 0.04 -2.06 -1.70", "Mo -3.56 2.04 0.01", "Te -1.76 1.07 1.79", "Te -1.76 1.00 -1.76", "Te -3.55 4.09 1.79", "Te -3.54 4.07 -1.80", "Mo 1.85 -0.86 0.00", "Te 3.57 -2.04 1.78", "Te 3.54 -2.04 -1.79"], "top_of_the_path": ["Sr -1.72 -0.24 1.52", "Mo 0.01 2.40 0.25", "Te 1.74 1.02 1.87", "Te 1.62 1.08 -1.62", "Te 0.14 4.51 1.88", "Te 0.00 4.15 -1.78", "Mo 3.50 2.07 0.03", "Mo -3.90 -4.30 -0.08", "Mo -5.49 -1.11 0.07", "Te -3.83 -2.37 1.85", "Te -3.66 -2.07 -1.74", "Te -5.29 0.99 1.88", "Te -5.15 1.03 -1.63", "Mo 0.37 -4.32 -0.10", "Mo -1.75 -2.82 0.01", "Te 0.32 -2.40 1.85", "Te 0.13 -2.07 -1.75", "Mo -3.56 2.37 0.26", "Te -1.77 2.30 2.69", "Te -1.77 1.08 -1.29", "Te -3.68 4.48 1.89", "Te -3.53 4.12 -1.78", "Mo 1.94 -1.08 0.05", "Te 3.64 -2.11 1.83", "Te 3.54 -2.01 -1.88"]}, "run_times": ["relaxation with r²SCAN+rVV10 in our DFT code (3 atoms): 9 s on 8 vCPUs (AMD EPYC).", "starting structures, relaxed by the learned potential PET-MAD-S 1.6 (63 atoms): 33 s on 4 vCPUs (AMD EPYC).", "r²SCAN+rVV10 relaxations in our DFT code, with searches for lower electronic states, 12 runs (63 to 64 atoms): 117 to 2,710 s each on 16 vCPUs (AMD EPYC, Intel Xeon).", "a search for resting places and paths, by the learned potential PET-MAD-S 1.6 (64 atoms): 1,183 s on 8 vCPUs (Intel Xeon).", "r²SCAN+rVV10 climbing elastic band in our DFT code, with a search for lower electronic states at its top, 5 runs (64 atoms): 1,288 to 4,735 s each on 16 vCPUs (AMD EPYC, Intel Xeon).", "single points in our DFT code, with searches for lower electronic states, by r²SCAN+rVV10, rev-vdW-DF2, RPBE, 6 runs (1 to 64 atoms): 79 to 3,326 s each on 16 vCPUs (AMD EPYC, AMD EPYC 9755, Intel Xeon, Intel Xeon 6975P-C).", "HSE06+rVV10 single point in our DFT code, started from r²SCAN+rVV10's, with searches for lower electronic states, 2 runs (64 atoms): 78 to 91 s each on one H100.", "single points in our DFT code, with searches for lower electronic states, by r²SCAN+rVV10 (63 atoms): 513 s on 16 vCPUs (Intel Xeon).", "HSE06+rVV10 single point in our DFT code, started from r²SCAN+rVV10's, with searches for lower electronic states, 2 runs (1 to 63 atoms): 13 to 39 s each on one H200.", "r²SCAN+rVV10 relaxation of the solid metal in our DFT code (1 atoms): 110 s on 8 vCPUs (AMD EPYC)."]}